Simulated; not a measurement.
{"series": "Core levels after a step on β-Si₃N₄(0001) with 6.0 NH₂ and 6.0 NH per nm²: first MCl₄ binds at N–H and loses Cl as HCl; and in this step the grafted group loses Cl as HCl to another N–H", "what_changes": "the central atom M", "about": "These values are gathered from the members' own records, and the series may have further members that aren't given here. A pair of members is compared in the methods that have both. The methods disagree on it if two put it in opposite orders, each by more than any stated margin, and it's otherwise too close to tell if one is within that margin. Signs are counted likewise. A percentage is null where the mean size is within the margin. Agreement between methods doesn't show that they're right.", "quantities": [{"quantity": "Cl 2p3/2 binding energy from the clean face's vacuum level, in eV", "methods_and_checks": ["Plane-wave PAW DFT in VASP 6.6.1, as the difference of total energies with and without a core hole, corrected on a surface for the hole's periodic images. Each functional takes the same structure, which r²SCAN+rVV10 in our DFT code relaxed, mostly from a learned potential's proposal. Each element's binding energies are tied to one measured line, so the functionals' agreement on their size shows little, and it's their changes between members that test them. The runs have a frozen core, and on our test molecules r²SCAN's 2p shifts of Al, Si, P and S were on average 6 to 7% larger than all-electron PySCF's, by up to 0.6 eV, and some metals' were off by as large a share or more. A small shift whose initial- and final-state parts nearly cancel can be off by a larger one. A member with unlike atoms of an element gives the sort that its note names. Unless the quantity names an element, that atom can be of another element from one member to the next, as the one that binds comes first. Outside metals each face has its own zero, its vacuum level, so a change of binding energy between faces includes that of their potentials, and spectra wouldn't show it as it stands. Members can differ in their site and coverage, and their own records have the known errors."], "members": [{"member": "Hf", "note": "2p3/2 of Cl in Cl2Hf, bonded to Hf; its sort is unchecked against measurements", "r²SCAN": 202.17, "HSE06": 202.16, "PBEsol": 202.2}, {"member": "Si", "note": "2p3/2 of Cl in Cl2Si, bonded to Si; its sort is unchecked against measurements", "r²SCAN": 203.57, "HSE06": 203.55, "PBEsol": 203.56}], "agreement": {"margin": 0.1, "all methods": {"on_each_member's_sign": {"agree": 2, "disagree": 0}, "on_each_pair's_order": {"agree": 1, "disagree": 0}}, "HSE06 against r²SCAN": {"on_each_member's_sign": {"agree": 2, "disagree": 0}, "on_each_pair's_order": {"agree": 1, "disagree": 0}, "mean_difference": -0.015, "mean_absolute_difference_as_percent_of_the_mean_size": 0.0, "mean_absolute_difference_in_changes_between_members_as_percent_of_their_mean_size": 0.7}, "PBEsol against r²SCAN": {"on_each_member's_sign": {"agree": 2, "disagree": 0}, "on_each_pair's_order": {"agree": 1, "disagree": 0}, "mean_difference": 0.01, "mean_absolute_difference_as_percent_of_the_mean_size": 0.0, "mean_absolute_difference_in_changes_between_members_as_percent_of_their_mean_size": 2.9}}}, {"quantity": "shift from the substrate's own line, of a surface atom that the species has changed, in eV", "methods_and_checks": ["Plane-wave PAW DFT in VASP 6.6.1, as the difference of total energies with and without a core hole, corrected on a surface for the hole's periodic images. Each functional takes the same structure, which r²SCAN+rVV10 in our DFT code relaxed, mostly from a learned potential's proposal. Each element's binding energies are tied to one measured line, so the functionals' agreement on their size shows little, and it's their changes between members that test them. The runs have a frozen core, and on our test molecules r²SCAN's 2p shifts of Al, Si, P and S were on average 6 to 7% larger than all-electron PySCF's, by up to 0.6 eV, and some metals' were off by as large a share or more. A small shift whose initial- and final-state parts nearly cancel can be off by a larger one. A member with unlike atoms of an element gives the sort that its note names. Unless the quantity names an element, that atom can be of another element from one member to the next, as the one that binds comes first. Outside metals each face has its own zero, its vacuum level, so a change of binding energy between faces includes that of their potentials, and spectra wouldn't show it as it stands. Members can differ in their site and coverage, and their own records have the known errors."], "members": [{"member": "Hf", "note": "1s of surface N bonded to H and Si, and to Hf of the species; its sort is unchecked against measurements", "r²SCAN": 0.38, "HSE06": 0.39, "PBEsol": 0.36}, {"member": "Si", "note": "1s of surface N bonded to H and Si, and to Si of the species; its sort is unchecked against measurements", "r²SCAN": 1.49, "HSE06": 1.48, "PBEsol": 1.41}], "agreement": {"margin": 0.1, "all methods": {"on_each_member's_sign": {"agree": 2, "disagree": 0}, "on_each_pair's_order": {"agree": 1, "disagree": 0}}, "HSE06 against r²SCAN": {"on_each_member's_sign": {"agree": 2, "disagree": 0}, "on_each_pair's_order": {"agree": 1, "disagree": 0}, "mean_difference": 0.0, "mean_absolute_difference_as_percent_of_the_mean_size": 1.1, "mean_absolute_difference_in_changes_between_members_as_percent_of_their_mean_size": 1.8}, "PBEsol against r²SCAN": {"on_each_member's_sign": {"agree": 2, "disagree": 0}, "on_each_pair's_order": {"agree": 1, "disagree": 0}, "mean_difference": -0.05, "mean_absolute_difference_as_percent_of_the_mean_size": 5.3, "mean_absolute_difference_in_changes_between_members_as_percent_of_their_mean_size": 5.4}}}]}